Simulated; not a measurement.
{"formula": "Ga3O3(PO4)", "space_group": "R3m", "property": "point defect", "of": {"defect": "interstitial Ga"}, "method": {"name": "HSE06 supercell at one k-point, with the atoms held where r²SCAN left them after a search in PBEsol, and corrected for its size", "program": "VASP 6.6.1, with our DFT code for the band gap and the permittivities, and pydefect 0.10.1 for the correction", "known_error": "This sort of defect wasn't checked systematically, but donors' levels deeper than 0.1 eV were 0.3 eV from measured ones on average, and anion vacancies' 0.5 eV."}, "notes": ["Charges from +3 to +1 were calculated, in a supercell of 88 atoms whose images lie 10.2 Å apart. There, at one mean-value k-point, away from Γ, VASP relaxed eight defect structures with PBEsol, and then, with r²SCAN, the best at each charge that the defect held. A relaxation stops, often at its first step in the second functional, once it is predicted to gain under 4 meV more in the first or 8 meV in the second, and that gain is counted. One that runs out of steps may have up to 50 meV left. The size correction (after Kumagai and Oba) uses a static permittivity of 7.6 to 9.4 by axis.", "Only its likeliest places were calculated, so a lower one may have been missed. Only the nearest neighbours are listed, so longer bonds may be left out.", "The remaining notes are on the crystal's structure and ground state.", "The gap in r²SCAN is typically 20 to 30% too narrow, by our tests."], "caution": "Some of these results are doubtful; see the notes after them.", "structure": {"cell": {"a": 7.904, "c": 6.739}, "sites": [["Ga", "9b", 0.1299, 0.8701, 0], ["P", "3a", 0, 0, 0.5894], ["O", "3a", 0, 0, 0.8238], ["O", "9b", 0.207, 0.793, 0.772], ["O", "9b", 0.2265, 0.7735, 0.1965]], "relaxed_in": "r²SCAN", "starting_structure": "a measured one from the Crystallography Open Database"}, "values": {"host_band_gap_eV": 5.43, "stable_charges": null, "transition_levels": [{"charges": "+3/+1", "above_valence_band_eV": 3.87, "below_conduction_band_eV": 1.57}, {"charges": "+1/0", "above_valence_band_eV": null, "below_conduction_band_eV": null}]}, "ground_state": {"method": "r²SCAN", "program": "our DFT code", "energy_above_hull_meV_per_atom": 0, "magnetic_order": "none"}, "notes_on_the_results": {"notes": ["VASP then ran HSE06 on three of the defect's structures and on the perfect cell, with the atoms held. Those are the states that were stable in r²SCAN or might become so, and the hybrid hasn't tested any other charge. The valence-band top is the perfect cell's highest level, moved by r²SCAN's step from its k-point to the true top, and the gap of 5.4 eV is HSE06's by our DFT code.", "The study in r²SCAN has these doubts. No charge more negative than +1 was calculated. The defect may rearrange again to take more carriers, so which of those are stable isn't known. The hybrid ran only on its structures, so a level beside a charge of 0 isn't settled here either.", "As the Fermi level rises through the gap, the defect's charge seems to go from +3 to +1, then 0. (+3/+1) lies 3.87 eV above the valence-band top and 1.57 eV below the conduction-band bottom. It takes more than one electron at once (negative U), and there the charge +2 lies 0.62 eV higher. (+1/0) is shallow: no supercell had that charge, and a hydrogen-like model with a calculated band mass of 0.36 free-electron masses binds it by roughly 0.063 eV. No negative state was found to be stable in the gap.", "Counting from the valence-band top, the study from r²SCAN's energies, in the same gap, has (+3/+1) at 3.75 eV; (+1/0) shallow, about 0.063 eV from the conduction-band bottom by a hydrogen-like model. Not all of that study's levels are settled.", "At a charge of +3, it has 5 O at 1.89 to 2.17 Å, and 2 Ga atoms have moved 0.8 to 0.9 Å away from it. At a charge of +1, it has 6 O at 2.20 to 2.47 Å, and one O atom has moved 0.8 Å away from it.", "No run was made at a charge of 0, so a deeper state there isn't ruled out. No run was made at a negative charge, since the search stops where PBEsol shows no level of the defect's own for more electrons, so such a state isn't ruled out. No search was made for a distortion that traps its electron on the host's atoms, and one so light is taken to stay free.", "HSE06 often makes so wide a gap too narrow, by a few tenths of an eV or, in the widest, by over 2 eV, so levels may lie further from one edge or both than is given, and one just inside the true gap may be missed."]}, "run_times": {"this_property": ["Our DFT code, r²SCAN single point (11 atoms, 100 k-points): 9 s on 4 vCPUs (AMD EPYC).", "Our DFT code, HSE06 single point with band energies (11 atoms, 54 k-points, bands at 3 k-points): 27 s on 16 vCPUs (AMD EPYC).", "Our DFT code, r²SCAN single point with band energies (11 atoms, 160 k-points, bands at 4 k-points): 14 s on 4 vCPUs (AMD EPYC).", "Our DFT code, r²SCAN DFPT Γ-point phonons, permittivity and Born charges with their ground state (11 atoms, 100 k-points, further k-points of its own for the field's response): 19 s on 16 vCPUs (AMD EPYC).", "pydefect, finite-size charge corrections, 15 runs: 2 to 3 s each on 4 vCPUs, summing to 37 s.", "Its runs, timed or not, include those on the perfect crystal, and the semilocal search for the defect's structures."]}}